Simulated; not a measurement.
{"formula": "GdMgB5O10", "space_group": "P2_1/c", "property": "refractive index and optical absorption", "method": {"name": "r²SCAN by independent particles, moved to HSE06's gap, without excitons, local fields, phonons or spin–orbit coupling", "program": "dft", "known_error": "We have no test on magnets, and in our tests on 54 other crystals with direct gaps over 1.2 eV, it missed the refractive index measured below the gap by 3% on average."}, "notes": ["In a magnet one shift for all transitions is crude, and those within an ion's own shell, which colour many such crystals, are missing. r²SCAN misplaces the f levels of Gd, so the transitions from or to them are unreliable.", "The onsets share the error of HSE06's gap. In our tests on 19 crystals other than halides to which it gave over 6 eV, HSE06 missed the measured gap, mostly an edge of absorption, by 0.65 eV on average, and was usually too narrow.", "Coordinates of k are in the reciprocal axes of the conventional cell.", "The remaining notes are on the crystal's structure and ground state.", "The gap in r²SCAN is typically 20 to 30% too narrow, by our tests.", "r²SCAN can choose the wrong magnetic order, or give one to a crystal that really has none."], "caution": "The crystal's structure or ground state is in some doubt; see the notes after the results.", "structure": {"cell": {"a": 8.622, "b": 7.583, "c": 12.383, "beta": 130.95}, "sites": [["Gd", "4e", 0.0514, 0.1885, 0.2373], ["Mg", "4e", 0.4775, 0.5899, 0.8738], ["B", "4e", 0.0912, 0.672, 0.6074], ["B", "4e", 0.1542, 0.5973, 0.9996], ["B", "4e", 0.2745, 0.0312, 0.053], ["B", "4e", 0.3471, 0.5788, 0.2624], ["B", "4e", 0.4799, 0.1886, 0.9129], ["O", "4e", 0.026, 0.7258, 0.9837], ["O", "4e", 0.0881, 0.1045, 0.9149], ["O", "4e", 0.1169, 0.5443, 0.8808], ["O", "4e", 0.2034, 0.7146, 0.2357], ["O", "4e", 0.2346, 0.5269, 0.6473], ["O", "4e", 0.3163, 0.5352, 0.1322], ["O", "4e", 0.3166, 0.0859, 0.8076], ["O", "4e", 0.3238, 0.6283, 0.5085], ["O", "4e", 0.4264, 0.1497, 0.4277], ["O", "4e", 0.4471, 0.1517, 0.1297]], "relaxed_in": "r²SCAN", "starting_structure": "a calculated one from the Materials Project"}, "values": {"refractive_index_at_long_wavelengths": 1.66, "electronic_permittivity": 2.75, "refractive_index_at_589_nm": 1.67, "refractive_index_at_589_nm_by_polarisation": {"at 20° from a": 1.65, "along b": 1.67, "at 61° from c": 1.68}, "birefringence_at_long_wavelengths": 0.024, "birefringence_at_589_nm": 0.024, "abbe_number": 110, "onset_of_direct_absorption_at_1_per_μm_eV": 7.84, "onset_above_band_gap_eV": 0.05, "onset_of_direct_absorption_at_10_per_μm_eV": 9.97, "direct_absorption_at_589_nm_per_μm": 0, "efficiency_of_an_ideal_solar_cell_0.5_μm_thick_by_direct_absorption_percent": 0.0}, "ground_state": {"method": "r²SCAN", "program": "dft", "energy_above_hull_meV_per_atom": 0, "magnetic_order": "antiferromagnetic", "kind_of_order_is_decided_in_this_method": false}, "notes_on_the_results": {"notes": ["Every transition is moved up by 3.02 eV, which makes the least direct gap 7.79 eV, as in HSE06. That is also its band gap.", "The transition across r²SCAN's least direct gap, at the zone-boundary point k = (0.5, 0.5, 0), is forbidden or nearly so: its Kane energy 2|p|²/m is under 0.01 eV. No transition at that point up to 3.0 eV higher has a mean Kane energy of 1 eV.", "The polarisations' onsets lie close together: their spread, from where one reaches 1 per μm to where all do, is 0.01 eV.", "Up to 15 eV, the mean ε₂, smoothed by 0.1 eV, has peaks of 0.23 at 8.4 eV and 3.8 at 12.6 eV.", "The remaining notes are on the crystal's structure and ground state.", "The magnetic order is undecided, since the lowest states are too close to rank with confidence."]}, "run_times": {"this_property": ["HSE06 single point with band energies (68 atoms, 12 k-points, bands at 8 k-points, spin-polarised): 1.7 min on 32 vCPUs (AMD EPYC).", "r²SCAN single point with independent-particle optics (68 atoms, 75 k-points, 409 bands, k·p interpolation between the k-points, spin-polarised): 4.4 min on 16 vCPUs (AMD EPYC).", "r²SCAN single point with independent-particle optics (68 atoms, 75 k-points, 1 k-point for the optics, 155 empty bands, spin-polarised): 6.2 min on 16 vCPUs (AMD EPYC).", "Together these used 3.7 vCPU-hours."]}}